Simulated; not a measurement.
{"property": "how strain changes a hop's barrier", "host": "hcp Ti", "formula": "Ti", "defect": "an interstitial F", "symbol": "F_i", "method": "Plane-wave PAW DFT, in a supercell of 96 sites with 4×4×3 k-points, Methfessel–Paxton smearing of 0.2 eV and the defect's own symmetry, at 0 K and without vibrations, dispersion or spin–orbit coupling. The starts are the lowest form and the highest saddle of the lowest path for long-range travel that a search with elastic bands had found in r²SCAN, without strain and with an older build. PBEsol relaxed the atoms to 0.005 eV/Å without strain, and to 0.01 at each strain of the series. The saddle, to twice those forces, came from a minimum-mode search on 2×2×2 k-points that tested its curvature and order once but not its ends, and was mostly followed by relaxations across that mode and our own Newton steps along it. r²SCAN and RPBE each moved the atoms again, without strain. Each method has its own lattice and elastic constants, and its cutoff's middle is 510 eV in PBEsol, 570 eV in r²SCAN and 510 eV in RPBE. Each relaxed cell was searched for lower electronic states of that symmetry. A strained one starts from the unstrained structure and magnetic order, so another form may come lower under strain. Dipoles come from the stress less the perfect supercell's, averaged over the defect's own symmetry.", "known_error": "This kind missed its check against measurements. The main methods missed five measured migration volumes, all small and four of them in metals, by 93% of their mean size on average, and one in its sign. PBEsol came within 15% on average of ten activation volumes of diffusion in Cu, Ag, Au and Al, but those are mostly the vacancy's formation. Five interstitials' anisotropies at rest in bcc metals came within 4% on average, though four were measured only as one range. No compound or saddle's anisotropy was checked. The k-mesh suits the barrier and the migration volume, in which its error mostly cancels, but is coarse for each state's own relaxation volume and dipole. ", "definitions": "Strain and stress are positive in tension. The conventional cell's a lies along x and its b in the plane of x and y, and tensors are listed as xx, yy, zz, yz, xz and xy. The elastic dipole is minus the formation energy's slope in the strain, with the atoms' chemical potentials fixed. The relaxation volume is that energy's slope in the pressure, where 1 Å³ is 6.24 meV/GPa. It's the crystal's change of volume at a fixed number of sites. An atom's listed neighbours are only its nearest, and may leave out bonds that are over about a tenth longer. The barrier is the saddle's energy over the lowest form's, which needn't lie beside it, and leaves out the defect's formation. The migration dipole is the saddle's less the mean over the lowest form's orientations, and a positive migration volume means that pressure raises the barrier. Under biaxial strain the crystal is a film on the named plane with a free face, and under uniaxial stress a bar along the named direction with free sides, both by linear elasticity. Slopes are for the printed orientation under each equivalent plane or direction. The series takes at each sign the one that lowers the energy most, as if the defect could turn, and does so for the form and the saddle separately, so it gives the easiest copy of this hop, which needn't be enough for long-range travel. The barrier's slopes hold only while a strain splits the lowest form's orientations by less than kT.", "notes": ["In this host the slopes under biaxial strain or uniaxial stress may depend on the k-mesh. In three of eight repeats on a finer k-mesh in non-cubic metals, a single defect's slope under biaxial strain or uniaxial stress moved by 12 to 17%, while its volume held.", "At a uniaxial strain of -1% in PBEsol, the saddle may have changed its form, as an atom moved 0.49 Å."], "host_crystal": {"space_group": "P6_3/mmc", "a_b_c_Å": {"PBEsol": [2.901, 2.901, 4.589], "r²SCAN": [2.936, 2.936, 4.637], "RPBE": [2.966, 2.966, 4.694]}, "volume_per_atom_Å3": {"PBEsol": 16.72, "r²SCAN": 17.3, "RPBE": 17.89}, "bulk_modulus_GPa": {"PBEsol": 120, "r²SCAN": 118, "RPBE": 106}, "elastic_constants_in_PBEsol_GPa": {"C11": 178, "C12": 96, "C13": 82, "C33": 201, "C44": 41, "C66": 41}}, "lowest_form": {"structure_in_PBEsol": {"point_group_within_0.04_Å": "-3m", "in_words": "One F lies between the sites, with 6 Ti at 2.13 Å.", "nearest_atoms_Å": ["F 0.00 0.00 0.00", "Ti -1.51 0.87 1.23", "Ti 1.51 -0.87 -1.23", "Ti -1.51 -0.87 -1.23", "Ti 0.00 -1.75 1.23", "Ti 0.00 1.75 -1.23", "Ti 1.51 0.87 1.23"]}, "elastic_dipole_eV": {"PBEsol": [4.2, 4.2, 6.6, 0.0, 0.0, 0.0], "r²SCAN": [3.9, 3.9, 5.7, 0.0, 0.0, 0.0], "RPBE": [4.2, 4.2, 6.3, 0.0, 0.0, 0.0]}, "relaxation_volume_Å3": {"PBEsol": 6.6, "r²SCAN": 6.1, "RPBE": 7.5}}, "saddle": {"structure_in_PBEsol": {"point_group_within_0.04_Å": "m", "in_words": "One F lies between the sites, with 3 Ti at 1.97 to 1.98 Å and 1 Ti at 2.43 Å. The host's other largest moves are Ti by 0.34 Å, Ti by 0.34 Å and Ti by 0.31 Å.", "nearest_atoms_Å": ["F 0.00 0.00 0.00", "Ti 0.75 -0.43 -1.76", "Ti 0.67 1.62 0.93", "Ti -1.07 -1.38 0.93", "Ti 2.00 -1.16 0.76"]}, "change_in_the_cell's_moment_μB": {"PBEsol": 0.0, "r²SCAN": 1.2, "RPBE": 0.0}, "guest's_moment_μB": {"PBEsol": 0.0, "r²SCAN": 0.0, "RPBE": 0.0}, "elastic_dipole_eV": {"PBEsol": [7.6, 7.7, 10.1, 0.3, -0.6, 0.1], "r²SCAN": [8.2, 8.7, 10.1, 0.5, -0.9, 0.5], "RPBE": [8.0, 8.3, 9.4, 0.3, -0.5, 0.2]}, "relaxation_volume_Å3": {"PBEsol": 11.3, "r²SCAN": 12.3, "RPBE": 13.0}}, "hop": {"largest_moves_between_its_ends": "F by (1.5, -0.8, 1.2) Å", "barrier_eV": {"PBEsol": 1.37, "r²SCAN": 1.45, "RPBE": 1.2}, "migration_dipole_eV": {"PBEsol": [3.4, 3.6, 3.5, 0.3, -0.6, 0.1], "r²SCAN": [4.3, 4.9, 4.4, 0.5, -0.9, 0.5], "RPBE": [3.8, 4.0, 3.1, 0.3, -0.5, 0.2]}, "migration_volume_Å3": {"PBEsol": 4.7, "r²SCAN": 6.2, "RPBE": 5.5}, "slopes_of_the_barrier": {"meV_per_%_of_biaxial_strain": {"(0 0 1)": {"PBEsol": -41, "r²SCAN": -58, "RPBE": -55}}, "meV_per_%_of_strain_under_uniaxial_stress": {"[1 0 0], [0 1 0]": {"PBEsol": -10, "r²SCAN": -15, "RPBE": -15}, "[1 1 0]": {"PBEsol": -14, "r²SCAN": -26, "RPBE": -20}}}, "classical_rates_with_an_assumed_prefactor_of_1e13_per_s": {"at_400_°C": {"log10_of_hops_per_s": {"PBEsol": 2.7, "r²SCAN": 2.1, "RPBE": 4.0}, "factor_at_1_GPa_of_pressure": {"PBEsol": 0.6, "r²SCAN": 0.51, "RPBE": 0.55}, "range_of_the_methods_in_decades": 1.9}}}, "agreement_of_the_methods": "Each of the defect's volumes and slopes has 3 methods. Of the 6 that aren't close to zero, they agree on every sign, and their range is a median 27% of the largest size.", "series_in_PBEsol": {"hydrostatic_pressure": {"volume_change_%": [-1.5, 0.0, 1.5], "pressure_GPa": [1.85, 0.0, -1.74], "lowest_form": {"mean_distance_from_F_to_its_6_nearest_Ti_Å": [2.126, 2.135, 2.146]}, "saddle": {"mean_distance_from_F_to_its_3_nearest_Ti_Å": [1.971, 1.976, 1.981]}, "barrier_eV": [1.421, 1.369, 1.316]}, "biaxial_strain_on_(0 0 1)": {"strain_%": [-2.0, -1.0, 0.0, 1.0, 2.0], "stress_GPa": [-4.27, -2.1, 0.0, 2.02, 3.94], "volume_change_per_unit_strain": 1.18, "lowest_form": {"mean_distance_from_F_to_its_6_nearest_Ti_Å": [2.122, 2.128, 2.135, 2.141, 2.149]}, "saddle": {"mean_distance_from_F_to_its_3_nearest_Ti_Å": [1.977, 1.976, 1.976, 1.982, 1.994]}, "barrier_eV": [1.41, 1.399, 1.369, 1.311, 1.22]}, "uniaxial_stress_along_[1 0 0]_unless_another_is_named": {"strain_%": [-1.0, 0.0, 1.0], "stress_GPa": [-1.25, 0.0, 1.1], "volume_change_per_unit_strain": 0.34, "lowest_form": {"mean_distance_from_F_to_its_6_nearest_Ti_Å": [2.134, 2.135, 2.137]}, "saddle": {"direction": ["[1 0 0]", null, "[1 1 0]"], "mean_distance_from_F_to_its_3_nearest_Ti_Å": [2.035, 1.976, 1.984]}, "barrier_eV": [1.334, 1.369, 1.346]}}, "run_times": ["PBEsol relaxation and search for lower states of the perfect supercell, in the DFT code (96 atoms): 96 s on 32 vCPUs (AMD EPYC).", "PBEsol relaxation and search for lower states, in the DFT code (97 atoms): 189 s on 32 vCPUs (AMD EPYC).", "PBEsol relaxations and searches for lower states under strain of the perfect supercell, in the DFT code, 4 runs (96 atoms): 123 to 318 s each on 32 vCPUs (AMD EPYC).", "PBEsol relaxations and searches for lower states under strain, in the DFT code, 3 runs (97 atoms): 414 to 1,212 s each on 32 vCPUs (AMD EPYC, Intel Xeon).", "PBEsol saddle search, in the DFT code (97 atoms): 766 s on 32 vCPUs (Intel Xeon).", "PBEsol saddle search and search for lower states, in the DFT code (97 atoms): 537 s on 32 vCPUs (Intel Xeon).", "PBEsol saddle searches and searches for lower states under strain, in the DFT code, 3 runs (97 atoms): 1,343 to 4,337 s each on 32 vCPUs (Intel Xeon).", "r²SCAN relaxation and search for lower states of the perfect supercell, in the DFT code (96 atoms): 176 s on 32 vCPUs (AMD EPYC).", "r²SCAN relaxation and search for lower states, in the DFT code (97 atoms): 333 s on 32 vCPUs (Intel Xeon).", "r²SCAN saddle search and search for lower states, in the DFT code, in which at least one calculation stopped for want of memory (97 atoms): 4,850 s on 32 vCPUs (Intel Xeon).", "r²SCAN saddle search and search for lower states, in the DFT code (97 atoms): 12,548 s on 32 vCPUs (Intel Xeon).", "RPBE relaxation and search for lower states of the perfect supercell, in the DFT code (96 atoms): 70 s on 32 vCPUs (AMD EPYC).", "RPBE relaxation and search for lower states, in the DFT code (97 atoms): 264 s on 32 vCPUs (Intel Xeon).", "RPBE saddle search and search for lower states, in the DFT code (97 atoms): 863 s on 32 vCPUs (AMD EPYC)."]}